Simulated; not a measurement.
{"material": "amorphous Sb₃₂Ge₂₀Te₄₈", "family": "selector and phase-change alloys", "design": {"base": "Te", "second": "Sb", "second_percent": 32, "third": "Ge", "third_percent": 20, "fourth": null, "fourth_percent": 0}, "nominal_atomic_percent": {"Ge": 20.0, "Sb": 32.0, "Te": 48.0}, "method": "One cell of this glass, which learned potentials quenched from the melt and DFT then relaxed. One cell's values scatter about the glass's. The melts were cooled under a load, which was chosen to bring six trial glasses near their measured densities. So fast a quench leaves more disorder than a real glass has, and the composition may really crystallise or unmix. VASP then calculated the cells in r²SCAN+rVV10 at one k-point, without spin. A cell counts as relaxed if no force is over 0.15 eV/Å. A learned potential proposes how the ions follow a strain or a field, and directions in which it slides are pinned. That can leave one cell's modulus a fifth too high. The moduli are Voigt's averages, an upper bound. Neighbours are counted within 0.4 Å of the sum of their covalent radii but not across four-membered rings, and their means are over the atoms. The mean bond length averages each kind of bond's median. The formation energy is from the elements' crystals and molecules, whose runs had their own cutoff and k-meshes, with no correction. The electrons' responses are plain r²SCAN's. The spectrum is of independent electrons on a finer mesh, with the empty bands raised by HSE06's shift. Tauc's line is fitted where α is 100,000 to 400,000 per cm. The index is at 1550 nm, from that spectrum alone. The index leaves out the defects' absorption, below the Tauc gap or under 0.25 eV in r²SCAN. A nearly gapless cell's index can be a fifth from the others'.", "check_against_measurements": {"summary": "Against measurements on chalcogenide films and glasses, this method's mean error, and its root-mean-square error in a change, were: density 3% low and 4% (32 cases, and 1 with no value); Young's modulus 14% low and 20% (32 cases); index 7% high and 11% (18 cases); dielectric constant κ 4% high and 24% (8 cases, and 2 with no value); Tauc gap 22% low and 29% (27 cases). Over amorphous materials of all sorts, they were 1% high and 2% for 50 bond lengths, and 1% high and 13% for 53 coordination numbers. Between like materials the Tauc gap did no better than predicting no change. There were too few cases to judge dielectric constant κ. No formation energy or thermal conductivity was compared.", "properties": {"density": {"bar": "met", "least_change_taken_as_resolved": "10%"}, "Young's modulus": {"bar": "missed, with an error in a change of 20%, against a bar of 13% and 44% for predicting no change", "least_change_taken_as_resolved": "22%"}, "refractive index": {"bar": "missed, with an error in a change of 11%, against a bar of 3.5% and 22% for predicting no change", "least_change_taken_as_resolved": "13%"}, "mean bond length": {"bar": "missed, with an error in a change of 2.7% among films, against a bar of 2% and 22% for predicting no change", "least_change_taken_as_resolved": "4%"}, "mean coordination number": {"bar": "missed, with an error in a change of 13% (15% among films), against a bar of 10% and 69% for predicting no change", "least_change_taken_as_resolved": "17%"}}, "failed": {"Tauc gap, between like materials": "an error in a change of 29%, against a bar of 9% and 24% for predicting no change"}}, "atoms_in_the_cell": {"Ge": 20, "Sb": 32, "Te": 48}, "density_g_per_cm3": 5.826, "youngs_modulus_gpa": 26.773, "mean_coordination": 2.84, "mean_bond_length_angstrom": 2.816, "formation_energy_ev_per_atom": 0.04, "static_dielectric_constant": 43.836, "refractive_index": 5.232, "tauc_gap_ev": 0.53, "bulk_modulus_gpa": 19.932, "shear_modulus_gpa": 10.49, "electronic_dielectric_constant": 20.714, "hse06_gap_between_levels_at_gamma_ev": 0.657, "failures": [], "structure_from_the_learned_potential": {"cubic_cell_side_angstrom": 14.758, "positions_angstrom": {"Ge": [[7.601, 0.074, 1.632], [10.098, 13.956, 10.569], [10.584, 0.441, 12.653], [13.054, 3.237, 11.141], [3.385, 4.735, 8.816], [3.738, 2.13, 5.194], [3.936, 2.307, 8.84], [11.52, 1.37, 2.412], [14.648, 14.035, 2.218], [3.163, 2.097, 11.277], [12.641, 14.504, 13.872], [8.138, 6.818, 2.3], [1.254, 8.203, 0.679], [9.946, 7.761, 13.866], [10.148, 11.671, 6.486], [6.573, 14.434, 12.809], [0.387, 1.649, 1.557], [5.041, 10.775, 9.433], [7.951, 8.38, 10.541], [1.28, 5.568, 12.446]], "Sb": [[14.289, 8.744, 13.414], [2.909, 12.524, 3.954], [13.547, 5.906, 13.405], [7.669, 2.198, 4.42], [14.373, 10.08, 9.845], [12.441, 7.18, 2.335], [7.213, 5.298, 7.376], [2.862, 4.697, 14.415], [9.326, 3.515, 6.416], [0.275, 13.832, 12.925], [6.843, 13.956, 7.45], [2.417, 13.127, 8.294], [12.333, 5.874, 7.676], [13.733, 3.998, 4.349], [14.674, 4.185, 7.102], [3.752, 14.458, 0.683], [13.026, 8.978, 6.29], [9.74, 4.963, 10.465], [12.383, 13.005, 9.66], [4.711, 6.456, 10.37], [8.857, 0.813, 8.889], [5.664, 4.102, 3.633], [6.508, 6.59, 4.854], [3.832, 11.132, 13.527], [8.815, 10.891, 1.936], [10.018, 9.886, 11.567], [6.851, 11.131, 4.026], [8.251, 12.203, 11.284], [10.044, 8.851, 3.579], [2.623, 8.415, 6.548], [1.351, 9.637, 3.005], [2.398, 7.831, 11.601]], "Te": [[8.16, 9.207, 5.732], [11.352, 14.004, 7.155], [1.251, 3.968, 10.343], [6.612, 4.997, 1.133], [12.466, 9.503, 0.708], [9.226, 7.152, 8.373], [4.757, 4.034, 12.335], [12.4, 1.553, 4.837], [12.701, 12.004, 12.775], [0.631, 7.546, 9.174], [12.125, 3.09, 8.535], [1.59, 2.97, 3.407], [3.865, 8.439, 3.876], [12.945, 2.735, 0.715], [3.661, 7.637, 14.523], [0.241, 5.855, 1.358], [2.685, 5.477, 6.403], [0.454, 13.697, 4.723], [12.006, 10.804, 4.393], [4.72, 14.704, 3.917], [2.05, 1.401, 7.242], [10.665, 3.051, 12.667], [3.87, 11.514, 6.457], [13.954, 0.666, 10.594], [12.092, 6.524, 10.845], [12.053, 13.6, 1.643], [8.077, 6.316, 12.356], [7.656, 8.743, 0.374], [4.888, 13.982, 9.529], [2.355, 11.077, 10.377], [1.117, 12.281, 0.762], [7.153, 1.688, 11.072], [11.317, 10.132, 9.075], [5.773, 9.771, 11.859], [5.102, 8.316, 8.062], [9.151, 2.368, 1.884], [10.392, 5.723, 0.957], [0.096, 7.58, 4.64], [1.686, 1.817, 14.075], [8.817, 13.113, 4.515], [5.959, 2.221, 7.115], [5.488, 12.108, 0.886], [5.9, 1.509, 0.074], [14.576, 11.123, 7.219], [9.051, 13.817, 14.299], [7.839, 11.401, 8.57], [3.659, 13.818, 12.612], [10.885, 5.481, 5.112]]}}, "structure_relaxed_by_dft": {"cubic_cell_side_angstrom": 14.843, "positions_angstrom": {"Ge": [[7.718, 0.278, 1.699], [10.061, 13.836, 10.71], [10.683, 0.31, 12.725], [13.24, 3.102, 11.242], [3.4, 4.681, 8.706], [3.795, 2.089, 5.135], [4.023, 2.231, 8.804], [11.521, 1.358, 2.419], [14.669, 14.041, 2.154], [3.079, 2.087, 11.213], [12.838, 14.722, 13.933], [8.343, 6.685, 2.789], [1.322, 8.144, 0.635], [9.48, 8.024, 14.084], [10.269, 12.017, 6.426], [6.808, 14.744, 12.857], [0.404, 1.574, 1.519], [4.965, 10.769, 9.535], [7.934, 8.315, 10.609], [1.364, 5.671, 12.371]], "Sb": [[14.376, 8.714, 13.516], [2.953, 12.534, 3.97], [13.643, 5.902, 13.351], [7.655, 2.418, 4.379], [14.397, 10.083, 10.003], [12.59, 7.129, 2.271], [7.204, 5.461, 7.257], [2.847, 4.59, 14.345], [9.264, 3.59, 6.458], [0.286, 13.635, 12.773], [6.93, 13.927, 7.518], [2.386, 13.38, 8.424], [12.435, 5.944, 7.691], [13.801, 3.961, 4.325], [14.695, 4.175, 7.088], [3.836, 14.574, 0.689], [13.042, 9.211, 6.311], [9.732, 4.86, 10.763], [12.356, 12.856, 9.739], [4.849, 6.32, 10.252], [8.971, 0.681, 8.956], [5.553, 4.245, 3.598], [6.383, 6.767, 4.768], [3.873, 11.179, 13.697], [8.867, 10.874, 1.893], [10.141, 9.716, 11.629], [7.1, 11.477, 4.091], [8.276, 12.024, 11.604], [10.254, 9.03, 3.66], [2.631, 8.537, 6.529], [1.245, 9.714, 2.893], [2.684, 7.832, 11.481]], "Te": [[8.359, 9.404, 5.72], [11.683, 14.148, 7.287], [1.266, 3.97, 10.308], [6.861, 5.01, 1.219], [12.735, 9.584, 0.805], [9.225, 7.096, 8.443], [4.76, 3.937, 12.303], [12.536, 1.487, 4.811], [12.756, 12.068, 12.978], [0.745, 7.625, 9.223], [12.162, 3.195, 8.651], [1.595, 2.918, 3.412], [3.782, 8.625, 3.791], [13.024, 2.762, 0.801], [3.724, 7.54, 14.637], [0.263, 5.86, 1.392], [2.582, 5.551, 6.353], [0.502, 13.744, 4.688], [12.098, 11.169, 4.454], [4.757, 14.756, 3.825], [2.118, 1.272, 7.198], [10.779, 2.947, 12.79], [3.81, 11.694, 6.568], [13.994, 0.56, 10.541], [11.962, 6.647, 11.043], [11.975, 13.697, 1.51], [7.977, 6.257, 12.584], [7.354, 8.613, 1.039], [4.912, 14.104, 9.562], [1.851, 11.543, 10.969], [1.273, 12.394, 0.681], [7.293, 1.861, 10.988], [11.164, 10.235, 8.966], [5.652, 9.699, 11.969], [5.106, 8.373, 8.044], [9.259, 2.626, 1.863], [10.747, 5.971, 0.427], [14.84, 7.752, 4.65], [1.635, 1.764, 14.063], [8.942, 13.591, 4.614], [6.082, 2.005, 7.038], [5.508, 12.166, 1.022], [5.987, 1.593, 0.051], [14.747, 11.157, 7.396], [9.148, 13.909, 14.52], [7.616, 11.261, 8.91], [3.953, 13.847, 12.72], [10.992, 5.462, 5.177]]}}, "run_times": ["melt and quench on a learned NEP in LAMMPS, and an anneal on PET-MAD-S 1.6, 6 runs (100 atoms): 850 to 1,201 s each on 4 vCPUs (AMD EPYC).", "r²SCAN+rVV10 relaxation in VASP, 5 runs (100 atoms): 815 to 3,032 s each on 16 vCPUs (AMD EPYC).", "r²SCAN response to a field in VASP, 3 runs (100 atoms): 2,767 to 3,432 s each on 16 vCPUs (AMD EPYC).", "r²SCAN+rVV10 force constants in VASP, 3 runs (100 atoms): 541 to 932 s each on 16 vCPUs (AMD EPYC, Intel Xeon).", "r²SCAN+rVV10 elastic constants in VASP, 5 runs (100 atoms): 1,287 to 1,526 s each on 16 vCPUs (AMD EPYC, Intel Xeon).", "HSE06 levels in VASP, 3 runs (100 atoms): 162 to 202 s each on 16 vCPUs (AMD EPYC, Intel Xeon).", "r²SCAN optical spectrum in VASP, 3 runs (100 atoms): 347 to 640 s each on 16 vCPUs (AMD EPYC, Intel Xeon)."]}